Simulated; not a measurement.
{"formula": "Mn3Sn2Ge", "space_group": "P6/mmm", "property": "surface energy and work function", "of": {"face": "(1 0 -1 0)", "termination": "half a plane of MnGe, with Sn at 1.50 Å beneath it as cut"}, "method": {"name": "r²SCAN on a slab", "program": "dft", "known_error": "In our r²SCAN tests on four faces of Fe and Ni, work functions were 0.25 to 1.0 eV too low, and Fe's mean surface energy matched measurement; other magnets' are untested."}, "notes": ["The slab was started in the crystal's magnetic order, and no other was tried at the face.", "The surface stress is rough: in our test on one face of a metal, it went from 0.8 to 1.9 N/m with the mesh and the thickness.", "The moments are sizes, for each element's outermost atoms, however deep those lie. Each is within a sphere whose radius is about 0.4 of its atom's shortest bond, so a change in that bond at the face changes the value by that alone.", "The cut leaves half of one plane on each side, and a face that ends in a whole plane can have very different values.", "The cut breaks 8.3 Mn–Ge (2.60 Å), 8.3 Mn–Mn (2.60 Å), 8.3 Mn–Sn (2.75 Å) and 4.2 Sn–Sn (3.00 Å) bonds per nm², for the two new faces together.", "The slab is bare and stoichiometric. A learned potential (PET-OMat) chose its cut and starting positions, from which r²SCAN relaxed it. A reconstruction may have been missed, and no other thickness was tried.", "The values leave out spin–orbit coupling.", "The remaining notes are on the crystal's structure and ground state.", "r²SCAN puts grey tin, the reference for Sn, about 0.1 eV per atom too far below white tin, the metal (against the real difference in Mehl et al., arXiv:2010.07168). So a metal's formation energy can be about 0.1 eV too high for each Sn atom, as our fit to measured intermetallics also finds, with a wide scatter. That changes its energy above the hull only where elemental Sn is a competing phase.", "r²SCAN can give a metal moments that are too large, or that the real one lacks, and can choose the wrong order."], "structure": {"cell": {"a": 5.199, "c": 4.619}, "sites": [["Mn", "3f", 0.5, 0, 0], ["Sn", "2d", "1/3", "2/3", 0.5], ["Ge", "1a", 0, 0, 0]], "relaxed_in": "r²SCAN", "starting_structure": "a calculated one from the Open Quantum Materials Database", "slab": {"atoms": 36, "thickness_A": 13.5, "surface_cell": {"a": 5.2, "b": 9.24, "gamma": 90.0}}}, "values": {"surface_energy_J_per_m2": 1.02, "work_function_eV": 4.44, "tensile_surface_stress_averaged_over_directions_N_per_m": 0.6, "outer_atoms_move_out_from_slab_middle_A": {"Mn": 0.14, "Ge": -0.08}, "moment_within_spheres_of_topmost_atoms_μB": {"Mn": 3.8}, "their_moment_within_spheres_in_the_crystal_μB": {"Mn": 2.76}}, "ground_state": {"method": "r²SCAN", "program": "dft", "energy_above_hull_meV_per_atom": 91, "magnetic_order": "ferromagnetic"}, "notes_on_the_results": {"notes": ["Another cut of this face gives 1.04 J/m², as the mean of its two sides."]}, "run_times": {"this_property": ["The learned potential PET-OMat, first guess at the structure, which DFT may not use (6 atoms): 16 s on 4 vCPUs (Intel Xeon).", "The learned potential PET-OMat, screening and relaxations of candidate slabs, 3 runs (at most 96 atoms): from 41 s (1 face) to 3.2 min (12 faces) on 16 vCPUs (AMD EPYC), summing to 4.7 min.", "r²SCAN relaxation in a fixed cell (18 atoms, 49 k-points, spin-polarised, cell with vacuum, 4 steps): 83 s on 4 vCPUs (Intel Xeon Platinum 8259CL).", "r²SCAN relaxation in a fixed cell (36 atoms, 28 k-points, spin-polarised, cell with vacuum, 6 steps): 80 s on 16 vCPUs (AMD EPYC).", "r²SCAN single point, 2 runs (spin-polarised): 15 s (6 atoms, 1,815 k-points) and 74 s (18 atoms, 121 k-points, cell with vacuum) on 4 vCPUs (AMD EPYC).", "r²SCAN single point (36 atoms, 66 k-points, spin-polarised, cell with vacuum): 6 s on one H100 GPU.", "r²SCAN single point (12 atoms, 990 k-points, spin-polarised): 85 s on 16 vCPUs (AMD EPYC).", "r²SCAN relaxation in a fixed cell, 3 runs (spin-polarised, cell with vacuum, 5 steps): from 36 s (18 atoms, 56 k-points) to 2.1 min (48 atoms, 21 k-points) on 16 vCPUs (AMD EPYC), summing to 3.7 min.", "r²SCAN single point, 5 runs (spin-polarised): from 71 s (12 atoms, 1,155 k-points) to 2.7 min (48 atoms, 55 k-points, cell with vacuum) on 16 vCPUs, summing to 10 min.", "r²SCAN single point (6 atoms, 1,980 k-points, spin-polarised): 3.6 min on 4 vCPUs (Intel Xeon).", "Together these used 6.1 vCPU-hours and 6 s of an H100.", "These runs were for 5 cuts of its faces together."]}}